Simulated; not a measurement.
{"formula": "HgAlSeBr", "space_group": "P3m1", "property": "spin–orbit splittings at the band edges", "method": {"name": "r²SCAN with spin–orbit coupling", "program": "dft", "known_error": "In our tests on 11 semiconductors with no atom heavier than tellurium, r²SCAN's split-off energies were typically 5% under the measured ones (in Carrier and Wei, arXiv:cond-mat/0403409), while its gaps are usually too narrow, and its spin splittings have had only one test against measurement (Sakano et al., arXiv:1205.3005)."}, "notes": ["The bands, and so the gap, were made self-consistent with spin–orbit coupling, with no atom moved.", "The remaining notes are on the crystal's structure and ground state.", "The gap in r²SCAN+rVV10 is typically 20 to 30% too narrow, by our tests."], "caution": "The crystal's structure or ground state is in some doubt; see the notes after the results.", "values": {"r²SCAN_gap_without_the_coupling_eV": 2.14, "r²SCAN_gap_with_the_coupling_eV": 2.08, "valence_top_at": "H", "conduction_bottom_at": "L", "valence_spin_splitting_meV": 13, "conduction_spin_splitting_meV": 0, "conduction_spin_splitting_coefficient_α_eV_Å": 0.12}, "structure": {"cell": {"a": 3.77, "c": 9.434}, "sites": [["Hg", "1a", 0, 0, 0], ["Al", "1b", "1/3", "2/3", 0.4476], ["Se", "1c", "2/3", "1/3", 0.3322], ["Br", "1b", "1/3", "2/3", 0.6849]], "relaxed_in": "r²SCAN+rVV10", "starting_structure": "a calculated one from the Alexandria database"}, "ground_state": {"method": "r²SCAN+rVV10", "program": "dft", "energy_above_hull_meV_per_atom": 73, "magnetic_order": "none"}, "notes_on_the_results": {"notes": ["Without the coupling, neither edge is a threefold level that lies clear of the other bands, so no split-off energy is given.", "Spins at the valence edge: the band's two branches lie 13 meV apart, with their spins along [0 0 1]. The edge is a valley away from the k-points at which time reversal makes them meet, so it has no linear coefficient.", "Spins at the conduction edge: the band's two branches lie within 1 meV of each other. Near L they part by 2αk, with a linear coefficient α of 0.12 eV Å roughly along [3 1 1] and next to nothing across it. The spins keep mostly to one axis, along [0 1 0]. Their component along it makes up 98% of their squared length, with each direction of k weighted by its splitting squared. The points that are equivalent to it, or nearly, have other axes, and over them all the share is 49%. Rashba's pattern makes up 51% of the spins' squared length, with the same weights.", "The remaining notes are on the crystal's structure and ground state.", "The crystal's relaxation moved far from the starting structure.", "The crystal's relaxation began in space group Cm with 4 atoms in the primitive cell, and ended within 0.03 Å of the higher symmetry of space group P3m1."]}, "run_times": {"this_property": ["r²SCAN single point, 2 runs (4 atoms): 8 s (72 k-points) and 22 s (320 k-points) on 4 vCPUs (Intel Xeon).", "r²SCAN single point with band energies, 3 runs (4 atoms, 72 k-points): from 12 s (bands at 26 k-points) to 21 s (bands at 165 k-points) on 4 vCPUs (Intel Xeon), summing to 51 s.", "r²SCAN+SOC single point with band energies (4 atoms, 72 k-points, with a search for the band edges over many further k-points): 14 s on 16 vCPUs (Intel Xeon).", "Together these used 9.1 vCPU-minutes."]}}